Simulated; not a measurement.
{"formula": "KCeFeS3", "space_group": "Cmcm", "property": "relaxed structure and formation energy", "method": {"name": "r²SCAN+rVV10", "program": "dft", "known_error": "On compounds with a large volume per atom in our tests, it missed measured formation enthalpies by 0.06 eV per atom and volumes by 1.7% on average. Its competing phases and elements may have used any of our builds. Put on one zero, their energies agreed within 0.13 meV per atom in nine of ten, but about one magnetic run in fifty ended in another state."}, "notes": ["A learned potential took the relaxation's first steps, and DFT finished it. No distortion of lower symmetry was looked for, except any that an order of spins or orbitals brings, so the crystal may be unstable against one.", "The hull is built from a list of measured and predicted phases of these elements, in the same method. Most of those were relaxed by a learned potential and then loosely by DFT, which in a few left the potential's cell as it was.", "In our tests the cohesive energies of 22 transition metals missed by 0.4 eV per atom on average, and a compound carries its elements' errors in proportion.", "A label such as S1 counts that element's sites, in the structure's order.", "Our list of phases has no other structure of this formula, so none was compared.", "r²SCAN leaves the 4f electron of trivalent Ce at the Fermi level, which can make an insulator a metal. A partly filled 4f shell has several states in r²SCAN, and a calculation can end in one that is up to 0.1 eV per atom above the lowest.", "r²SCAN+rVV10 can give a metal moments that are too large, or that the real one lacks, and can choose the wrong order.", "The moment on Ce is the spin alone, without the orbital moment, which opposes the spin and is usually larger.", "r²SCAN puts the magnetic metals Cr, Fe and Co too low in energy beside many of their compounds, so this crystal's energy above the hull may be too high."], "caution": "Some of these results are doubtful; see the notes after them.", "values": {"formation_energy_eV_per_atom": -1.569, "energy_above_hull_meV_per_atom": 50, "cohesive_energy_eV_per_atom": 4.81, "band_gap_eV": 0.0, "states_at_fermi_level_per_eV_per_atom": 0.19, "unenhanced_sommerfeld_coefficient_mJ_per_K2_per_mol_of_atoms": 0.45, "density_g_per_cm3": 3.66, "volume_Å3_per_atom": 25.04, "magnetic_order": "antiferromagnetic", "kind_of_order_is_decided_in_this_method": false, "net_moment_μB_per_formula_unit": 0.0, "dimensions_of_bonding": 3, "is_polar": false, "nearest_neighbours_Å": {"Fe–S": 2.3, "Ce–S": 2.8, "K–S": 3.22}, "neighbours": {"K": "8 S (2 at 3.22, 4 at 3.29 and 2 at 3.83 Å) and 3 Fe (2 at 3.74 and 1 at 3.79 Å) [1 more S at 4.44 Å]", "Ce": "6 S (4 at 2.80 and 2 at 2.81 Å) and 4 Fe at 3.38 Å [CeS₆ octahedron, angles 86 to 94°]", "Fe": "4 S (2 at 2.30 and 2 at 2.41 Å) and 4 Ce at 3.38 Å [FeS₄ tetrahedron, angles 108 to 115°]", "S1": "2 Fe at 2.41 Å (115° apart), 2 Ce at 2.81 Å and 2 K at 3.22 Å", "S2": "1 Fe at 2.30 Å, 2 Ce at 2.80 Å and 3 K (2 at 3.29 and 1 at 3.83 Å)"}, "lowest_mixture_of_other_formulas": [{"formula": "KCeS2", "space_group": "R-3m", "share_of_atoms": 0.4, "formation_energy_eV_per_atom": -2.144, "structure_is_from": "the Materials Project"}, {"formula": "KFe2S3", "space_group": "Cmcm", "share_of_atoms": 0.4, "formation_energy_eV_per_atom": -0.898, "structure_is_from": "the Materials Project"}, {"formula": "Ce2S3", "space_group": "Pnma", "share_of_atoms": 0.167, "formation_energy_eV_per_atom": -2.417, "structure_is_from": "the Materials Project"}, {"formula": "Fe", "share_of_atoms": 0.033}], "energy_above_that_mixture_meV_per_atom": 50}, "structure": {"cell": {"a": 4.061, "b": 13.863, "c": 10.676}, "sites": [["K", "4c", 0, 0.2563, 0.25], ["Ce", "4a", 0, 0, 0], ["Fe", "4c", 0, 0.5296, 0.25], ["S", "4c", 0, 0.9363, 0.25], ["S", "8f", 0, 0.3731, 0.5751]], "relaxed_in": "r²SCAN+rVV10", "before_relaxation": {"source": "a calculated one from the Alexandria database", "space_group": "Cmcm", "cell": {"a": 4.044, "b": 14.134, "c": 10.604}, "sites": [["K", "4c", 0, 0.2574, 0.25], ["Ce", "4a", 0, 0, 0], ["Fe", "4c", 0, 0.5294, 0.25], ["S", "4c", 0, 0.9397, 0.25], ["S", "8f", 0, 0.3775, 0.5733]]}}, "notes_on_the_results": {"notes": ["The states at the Fermi level are averaged over about 0.1 eV. Its bands overlap so little that this average may be what gives it most of them, so they and the Sommerfeld coefficient are only rough.", "Through its 6 S, Ce shares edges with 2 Ce and 4 Fe, and corners with 2 Ce (Ce–S–Ce 143°). Through its 4 S, Fe shares edges with 4 Ce, and corners with 2 Fe (Fe–S–Fe 115°). That count leaves out K.", "The formation energy is relative to bcc K, fcc Ce, ferromagnetic bcc Fe and orthorhombic S₈.", "The magnetic order is undecided, since the lowest states are too close to rank with confidence.", "Any gap is under 0.05 eV, as the valence and conduction bands touch or nearly do. They are at most 0.01 eV apart.", "Its bands, in r²SCAN+rVV10, touch or overlap only slightly, and that functional can close a real gap."]}, "run_times": {"relaxation_and_ground_state": ["The learned potential PET-OMat, first guess at the structure, which DFT may not use (12 atoms): 11 s on 4 vCPUs (AMD EPYC).", "r²SCAN+rVV10 single point (12 atoms, 48 k-points, spin-polarised): 2.4 min on 4 vCPUs (Intel Xeon).", "r²SCAN+rVV10 single point, 5 runs (spin-polarised, light settings): from 55 s (24 atoms, 60 k-points) to 2.0 min (12 atoms, 120 k-points) on 16 vCPUs (Intel Xeon), summing to 7.9 min.", "r²SCAN+rVV10 relaxation (12 atoms, 144 k-points, spin-polarised, 6 steps): 32 s on 16 vCPUs (Intel Xeon).", "r²SCAN+rVV10 single point (12 atoms, 120 k-points, light settings): 17 s on 4 vCPUs (Intel Xeon).", "r²SCAN+rVV10 single point, 9 runs (spin-polarised): from 10 s (12 atoms, 120 k-points, light settings) to 53 s (24 atoms, 72 k-points, light settings) on 16 vCPUs, summing to 3.4 min.", "r²SCAN+rVV10 single point with band energies, 3 runs (24 atoms, 144 k-points, spin-polarised): from 66 s (bands at 14 k-points) to 90 s (bands at 101 k-points) on 16 vCPUs (Intel Xeon), summing to 3.7 min.", "Together these used 4.3 vCPU-hours."]}}